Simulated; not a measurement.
{"formula": "Mg4HgS5", "space_group": "R3m", "property": "point defect", "of": {"defect": "Nd on Hg's site"}, "method": {"name": "r²SCAN supercell at one k-point, searched from several starting structures in PBEsol, corrected for its size, and set against HSE06's band edges, with the 4f electrons of Nd held in the core, as many as Nd³⁺ has", "program": "VASP 6.6.1, with our DFT code for the band edges and the permittivity, and pydefect 0.10.1 for the correction", "known_error": "This sort of defect wasn't checked systematically, but donors' levels deeper than 0.1 eV were 0.4 eV from measured ones on average, and anion vacancies' 0.6 eV; any level at which the 4f shell of Nd gains or loses an electron is missing, and so is any charge that needs one; formation energies were 0.5 eV off for Schottky and Frenkel pairs, nearly all in halides, and a like calculation of neutral oxygen vacancies was 0.8 eV off."}, "notes": ["Charges from +1 to −1 were calculated, in a supercell of 70 atoms whose images lie 10.7 Å apart. There, at one mean-value k-point, away from Γ, VASP relaxed twelve defect structures with PBEsol, and then, with r²SCAN, the best at each charge that the defect held. A relaxation stops, often at its first step in the second functional, once it is predicted to gain under 4 meV more in the first or 8 meV in the second, and that gain is counted. One that runs out of steps may have up to 50 meV left. The size correction (after Kumagai and Oba) uses a static permittivity of 7.3 to 8.7 by axis.", "The 4f electrons of Nd are held in the core, so any band edge, level or trapping that they would bring is left out.", "Only the nearest neighbours are listed, so longer bonds may be left out.", "The remaining notes are on the crystal's structure and ground state.", "The gap in r²SCAN is typically 20 to 30% too narrow, by our tests."], "caution": "Some of these results are doubtful; see the notes after them.", "structure": {"cell": {"a": 4.044, "c": 49.432}, "sites": [["Mg", "3a", 0, 0, 0], ["Mg", "3a", 0, 0, 0.1969], ["Mg", "3a", 0, 0, 0.3988], ["Mg", "3a", 0, 0, 0.7978], ["Hg", "3a", 0, 0, 0.597], ["S", "3a", 0, 0, 0.1472], ["S", "3a", 0, 0, 0.3492], ["S", "3a", 0, 0, 0.5454], ["S", "3a", 0, 0, 0.7482], ["S", "3a", 0, 0, 0.9505]], "relaxed_in": "r²SCAN", "starting_structure": "a calculated one from the Alexandria database"}, "values": {"host_band_gap_eV": 2.28, "stable_charges": [1, 0], "further_charges_may_be_stable": true, "transition_levels": [{"charges": "+1/0", "above_valence_band_eV": null, "below_conduction_band_eV": null}], "formation_energy_with_fermi_level_at_valence_band_top_eV": {"+1": 0.08, "0": null, "-1": 4.33}, "formation_energy_with_fermi_level_in_mid_gap_eV": 1.22, "growth_for_these_energies": {"favours_the_defect": "most", "chemical_potentials_from_elements_at_0_K_eV": {"Nd": -5.25, "Hg": 0.0}, "in_equilibrium_with": ["the phases into which the crystal would decompose, in its place", "elemental Hg", "solid HgS from the Materials Project", "solid Nd₂S₃ from the Materials Project"]}, "unpaired_electrons_outside_4f_shells": {"+1": 0, "0": 1}}, "ground_state": {"method": "r²SCAN", "program": "our DFT code", "energy_above_hull_meV_per_atom": 38, "magnetic_order": "none"}, "notes_on_the_results": {"notes": ["Aligned by the mean electrostatic potential, HSE06's valence-band top lies 0.40 eV below r²SCAN's, and its conduction-band bottom 0.17 eV above r²SCAN's, whose gap is 1.72 eV with the supercell's settings. These values leave out spin–orbit coupling, which narrows the ground state's gap by 0.03 eV. Unless it is said below, a deep level stays put while those edges move, so its depth changes by that edge's shift.", "It isn't known whether the defect can turn negative.", "At a charge of +1, it has 4 S at 2.64 to 2.74 Å, where Hg had 4 S at 2.54 Å. At a charge of 0 the defect has the localised electron. 34% of its orbital is on one Hg, with 43% in all on three S nearby. The Hg's 4 bonds to S, of 2.53 to 2.59 Å, lengthen by between 0.12 and 0.31 Å. The Hg moves 0.62 Å relative to those neighbours.", "At a charge of −1 it or the atoms near it can rearrange, but the best such structure that was found misses being stable by 0.03 eV where it comes nearest: it has 4 S at 2.63 to 2.77 Å and 1 Hg at 3.01 Å, where Hg had 4 S at 2.54 Å, and one Hg atom has moved 1.2 Å towards the defect's site.", "These energies put the crystal 38 meV per atom above its competing phases of other formulas, so it is taken as level with them, which narrows the chemical potentials' range or fixes them.", "The following capture's numbers are only for information, and aren't settled, since the energy of one of its two charges isn't. At a charge of 0 the defect can capture a hole from the valence-band top, which frees 1.93 eV. The atoms then move, by 11.9 amu^½ Å in mass-weighted distance, and give 1.01 eV to phonons, so the emission peaks at 0.92 eV. Of that relaxation, 0.15 eV is the correction for the cell's size, mostly for the ions' polarisation beyond it. The motion and its forces are only those within the cell. By the forces that set off that motion, the phonons' mean energy is 25 meV, and so the Huang–Rhys factor is 41. That makes the band 0.37 eV wide at half its height in the cold, and 0.56 eV at 300 K. The two states' parabolas cross 0.21 eV up, which is the classical barrier to capture without light. Any error in HSE06's gap passes into these energies.", "At a charge of 0 the electron is loosely trapped. In our tests such ones came out up to 1.1 eV deeper than in HSE06, so that charge's energy and levels aren't settled.", "These numbers aren't settled, and are only for information. With the Fermi level at the valence-band top, the formation energy came out at 2.02 eV at a charge of 0. A localised carrier's energy is from an orbital of the distorted cell without it, and moves with its band edge from r²SCAN to HSE06. Counted from the valence-band top, the runs put the level (+1/0) at 1.93 eV."]}, "run_times": {"this_property": ["Our DFT code, r²SCAN single point (10 atoms, 49 k-points): 8 s on 4 vCPUs (AMD EPYC).", "Our DFT code, HSE06 single point (10 atoms, 49 k-points): 19 s on 16 vCPUs (Intel Xeon).", "Our DFT code, r²SCAN single point with band energies (10 atoms, 100 k-points, bands at 4 k-points): 6 s on 4 vCPUs (AMD EPYC).", "Our DFT code, r²SCAN DFPT Γ-point phonons, permittivity and Born charges with their ground state (10 atoms, 100 k-points, further k-points of its own for the field's response): 55 s on 16 vCPUs (AMD EPYC).", "pydefect, finite-size charge corrections, 15 runs: 1 to 6 s each on 4 vCPUs (AMD EPYC), summing to 42 s.", "Its runs, timed or not, include those on the perfect crystal, and any on an element, but not those behind its hull of competing phases."]}}